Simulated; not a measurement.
{"formula": "Ba3InS4Cl", "space_group": "I4/mcm", "property": "the band gap in LAK, TASK, mTASK or HLE17, semilocal stand-ins for a hybrid", "method": {"name": "a meta-GGA made for gaps, starting from the crystal as relaxed in r²SCAN+rVV10", "program": "VASP 6.6.1", "settings": {"functional": "mTASK"}, "run_in": "mTASK", "in_general": "Each meta-GGA is self-consistent on the ground state's structure and magnetic order, without spin–orbit coupling. Against measured gaps, our mean signed errors for s–p semiconductors and for insulators over 4.5 eV were: TASK +0.1 and −0.5 eV, mTASK +0.4 and +0.5, LAK −0.2 and −2.4, HLE17 −0.3 and −1.7, and r²SCAN −0.6 and −2.5. All were low for oxides with empty d shells, and TASK averaged −0.7 in oxides and fluorides. VASP gives the levels, and our own scripts find the band edges. Any check in GPAW calls Libxc through a wrapper of our own for LAK and HLE17, and makes some of its PAW files afresh."}, "structure": {"cell": {"a": 8.335, "c": 14.435}, "sites": [["Ba", "4a", 0, 0, 0.25], ["Ba", "8h", 0.1533, 0.6533, 0], ["In", "4b", 0, 0.5, 0.25], ["S", "16l", 0.1597, 0.6597, 0.3574], ["Cl", "4c", 0, 0, 0]], "relaxed_in": "r²SCAN+rVV10", "starting_structure": "a measured one from the Crystallography Open Database"}, "values": {"band_gap_in_mTASK_in_eV": 4.52, "excess_of_the_least_direct_gap_over_the_band_gap_in_mTASK_in_eV": 0.14}, "notes_on_the_results": {"notes": ["Band gap in mTASK, by VASP, on the structure that r²SCAN+rVV10 gave: 4.52 eV, indirect, from Γ to the zone-boundary point k = (0, 0, 1). The least direct gap is 4.66 eV, at the zone-boundary point k = (0, 0, 1). Here k is in the reciprocal axes of the conventional cell.", "Band gap in r²SCAN+rVV10 itself, by our DFT code in the ground state: 3.26 eV, indirect, from Γ to the zone-boundary point k = (0, 0, 1)."]}, "run_times": {"this_calculation": ["VASP, mTASK ground state and band-edge search (18 atoms, 16 k-points): 23 min on 16 vCPUs (AMD EPYC)."]}}